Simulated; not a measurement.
{"formula": "C20H22O6", "space_group": "C2", "property": "band gap", "method": {"name": "HSE06, without phonons or spin–orbit coupling, but for the values that name the coupling", "program": "dft", "known_error": "In our tests on crystals of molecules or rare-gas atoms, HSE06's gap was 2 to 4.6 eV narrower than our G₀W₀'s and 3.8 narrower than one measured band gap, though 0.3 above one edge of absorption."}, "notes": ["Coordinates of k are in the reciprocal axes of the conventional cell."], "values": {"band_gap_eV": 5.14, "gap_type": "indirect", "valence_top_at": "zone-boundary point k = (0.5, 0.5, 0)", "conduction_bottom_at": "zone-boundary point k = (1, 0, 0)", "least_direct_gap_eV": 5.38, "least_direct_gap_at": "zone-boundary point k = (1, 0, 0)", "band_gap_with_spin_orbit_eV": 5.14}, "structure": {"cell": {"a": 17.05, "b": 4.805, "c": 9.806, "beta": 93.78}, "sites": [["C", "4c", 0.0062, 0, 0.4243], ["C", "4c", 0.058, 0.0857, 0.8116], ["C", "4c", 0.0636, 0.268, 0.2581], ["C", "4c", 0.0713, 0.9972, 0.6651], ["C", "4c", 0.1222, 0.4942, 0.2365], ["C", "4c", 0.1348, 0.5839, 0.1044], ["C", "4c", 0.1668, 0.6061, 0.3474], ["C", "4c", 0.1923, 0.7825, 0.0842], ["C", "4c", 0.2236, 0.8061, 0.3267], ["C", "4c", 0.237, 0.893, 0.1951], ["H", "4c", 0.0298, 0.9146, 0.8647], ["H", "4c", 0.0397, 0.8124, 0.4016], ["H", "4c", 0.0696, 0.601, 0.7065], ["H", "4c", 0.0847, 0.069, 0.2183], ["H", "4c", 0.1139, 0.1351, 0.8667], ["H", "4c", 0.0989, 0.5006, 0.0184], ["H", "4c", 0.1131, 0.1388, 0.6216], ["H", "4c", 0.1548, 0.5425, 0.4497], ["H", "4c", 0.2025, 0.8528, -0.0181], ["H", "4c", 0.2185, 0.5494, 0.8191], ["H", "4c", 0.2431, 0.3966, 0.5865], ["O", "4c", 0.0096, 0.3289, 0.8151], ["O", "4c", 0.052, 0.2411, 0.3971], ["O", "4c", 0.1061, 0.7291, 0.6666]], "relaxed_in": "r²SCAN+rVV10", "starting_structure": "a measured one from the Crystallography Open Database"}, "ground_state": {"method": "r²SCAN+rVV10", "program": "dft", "energy_above_hull_meV_per_atom": 214, "band_gap_eV": 4.28, "magnetic_order": "none"}, "notes_on_the_results": {"notes": ["Spin–orbit coupling doesn't change the gap in r²SCAN on this structure, and so is taken not to change HSE06's.", "The remaining notes are on the crystal's structure and ground state.", "Its volume ends 6% smaller than in the measured structure from which it began. The calculation leaves out thermal and zero-point expansion."]}, "run_times": {"this_property": ["HSE06 single point with band energies (48 atoms, 15 k-points, bands at 8 k-points): 35 s on 16 vCPUs (AMD EPYC).", "r²SCAN single point (48 atoms, 24 k-points): 14 s on 4 vCPUs (AMD EPYC).", "r²SCAN single point (48 atoms, 108 k-points): 14 s on 16 vCPUs (AMD EPYC).", "r²SCAN single point with band energies, 2 runs (48 atoms, 24 k-points): 15 s (bands at 35 k-points) and 20 s (bands at 64 k-points) on 16 vCPUs (AMD EPYC).", "r²SCAN+SOC single point with band energies (48 atoms, 24 k-points, with a search for the band edges over many further k-points): 3.0 min on 16 vCPUs (Intel Xeon).", "Together these used 71 vCPU-minutes.", "Of these, the runs added for a study of the band edges with spin–orbit coupling (methods run: r²SCAN, r²SCAN+SOC) used 61 vCPU-minutes.", "A calculation may also rest on runs that weren't added for it."]}}